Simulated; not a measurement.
{"formula": "BiSe2", "space_group": "C2/m", "property": "electric field gradients and quadrupole couplings", "method": {"name": "r²SCAN+rVV10", "program": "dft", "known_error": "In our tests on 74 crystals, 83 quadrupole couplings of various elements lay typically 10% from the measured ones, and within 25% four times in five, though small ones can be far off."}, "notes": ["The gradients are for atoms at rest. Vzz is the tensor's principal value of largest size. A coupling is the size of eQVzz/h, for the isotope's tabulated quadrupole moment Q (Stone, IAEA, INDC(NDS)-0833, 2021, and for Bi arXiv:2503.19488). A site's number counts its element's sites in the structure's order. The gradients are calculated with harder PAW data than usual, which can change the gradients at elements other than Bi by about a tenth.", "Spin–orbit coupling is left out, which can move the gradients at and beside Bi. In our tests it moved some heavy elements' by next to nothing, and Bi's in Bi₂Se₃ by over half.", "The remaining notes are on the crystal's structure and ground state.", "Without spin–orbit coupling, the gap in r²SCAN+rVV10 of a compound of Pb, Bi or Po can be far wider than the real one, as it is in PbTe and Bi₂Te₃.", "With spin–orbit coupling a gap in r²SCAN+rVV10 is usually too narrow, so it needn't be nearer the real one than the gap without."], "caution": "The crystal's structure or ground state is in some doubt; see the notes after the results.", "values": {"sites": {"Bi": {"Vzz_1e21_V_per_m2": -22.3, "asymmetry": 0.01, "Vzz_axis": "towards a neighbouring Se", "isotope": "209Bi", "quadrupole_coupling_size_MHz": 228, "highest_NQR_line_MHz": 38.0}, "Se1": {"Vzz_1e21_V_per_m2": 15.2, "asymmetry": 0.14}, "Se2": {"Vzz_1e21_V_per_m2": 46.5, "asymmetry": 0.03}}}, "structure": {"cell": {"a": 15.472, "b": 4.196, "c": 5.863, "beta": 107.83}, "sites": [["Bi", "4i", 0.1324, 0, 0.4329], ["Se", "4i", 0.292, 0, 0.7922], ["Se", "4i", 0.4396, 0, 0.3109]], "relaxed_in": "r²SCAN+rVV10", "starting_structure": "a calculated one from the Alexandria database"}, "ground_state": {"method": "r²SCAN+rVV10", "program": "dft", "energy_above_hull_meV_per_atom": 62, "magnetic_order": "none"}, "notes_on_the_results": {"notes": ["By Löwdin's projections, Bi's p orbital along the axis of Vzz holds 0.81 electrons, and the two across it 0.76 each on average. These counts move charge from anions to cations, so they compare only between sites with like neighbours, and to about 0.03 electron. In our tests an imbalance of under 0.2 electron followed the gradient poorly.", "The remaining notes are on the crystal's structure and ground state.", "The crystal's relaxation began in space group P-1 with 6 atoms in the primitive cell, and ended within 0.03 Å of the higher symmetry of space group C2/m.", "Another structure of this formula, one from the Materials Project in space group C2/m too but with its atoms arranged differently, lies 47 meV per atom below the crystal."]}, "run_times": {"this_property": ["r²SCAN+rVV10 single point with electric field gradients (6 atoms, 240 k-points, 800 eV cutoff): 19 s on 16 vCPUs (AMD EPYC).", "r²SCAN+rVV10 single point (6 atoms, 240 k-points): 15 s on 16 vCPUs (AMD EPYC).", "Together these used 9.1 vCPU-minutes."]}}